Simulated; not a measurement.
{"compound": "Al(C8H11N2)2(Me)", "formula": "C17H25AlN4", "g_per_mol": 312.4, "ligands_with_charges_guessed_from_their_bond_lengths": {"C8H11N2": "CC(C)N=Cc1ccc[n-]1, bound by 2 N", "Me": "[CH3-], bound by 1 C"}, "crystal": "The start is a measured structure (at 96 K, Vidjayacoumar et al., 2010, doi:10.1021/cm101443x; COD 4000903). As it's used here, it's in P2_1/c and is made of molecules, with 8 C17H25AlN4 in a primitive cell.", "method": "Plane-wave PAW DFT in VASP 6.6.1, at 520 eV, without spin–orbit coupling. rev-vdW-DF2 relaxed the crystal, with its cell and in its starting symmetry unless a mode at Γ proved clearly unstable, and the free molecule. r²SCAN-D4, r²SCAN+rVV10 and, in all but the dearest crystals, PBE0-D4 are single points on those structures. The compound is taken to stay this crystal and to evaporate whole: melting, other crystal forms, the loss of a ligand and decomposition weren't calculated, so a value doesn't show that it can be sublimed. Each molecule is in a cube that keeps it over 9 Å from its images, with a dipole correction. The crystal's k-mesh is 2×1×1 for its energies, in a primitive cell of 9.3×16.6×22.9 Å, and repeats over at least 10.5 Å for its relaxation. PBE0's exact exchange is cut off at 7 Å in both phases. No larger or smaller molecule was tried in the vapour. Its vibrations weren't calculated, so it has no vapour pressure, and the crystal's stability is untested.", "known_errors": ["In a check against measurements, rev-vdW-DF2 met our marks for enthalpies and temperatures, but missed our mark for changes between like compounds. They're mostly halides, carbonyls, cyclopentadienyls and β-diketonates, with no amide or alkoxide. Some vibrations, single points and gases' shapes were redone after its first scores.", "On 69 measured crystals the enthalpy's mean error was 13% in rev-vdW-DF2, 13% in r²SCAN-D4, 19% in r²SCAN+rVV10 and 11% in PBE0-D4, with biases of +8%, +3%, +17% and +3%. Part of that is the measurements', as two of one compound differ by 13% on average, in the 39 that have several. In rev-vdW-DF2 the change between 92 like pairs was off by 14 kJ/mol (81% of its mean size), with the right sign in 40 of the 53 changes of 10 kJ/mol or more.", "On 29, the kelvins at which a measured pressure is reached were off by 8%, 12%, 8% and 12%, in that order of methods, and the pressures by a mean 1.0, 1.6, 1.0 and 1.7 powers of ten. For the 16 metal-organics, hypothetical packings included, log10 of the calculated pressure over the measured one averaged +1.2, +1.9, +0.1 and +2.4, and 9 M(acac)3's entropies of sublimation were 12 to 20% too high, which r²SCAN+rVV10's high enthalpies offset.", "Hypothetical packings were off by 24% in 25 enthalpies and 15% in 6 temperatures, in rev-vdW-DF2. The worst temperature, ZrBr4's, was off by -44%.", "A second DFT program, our DFT code, repeated 44 early crystals' static energies on the same structures. It differed by a mean 1.5% in r²SCAN+rVV10, but was always lower in rev-vdW-DF2: by 4 to 7% for compounds with carbon, and by up to 18% for halides.", "In small crystals, 680 eV (six tested) or finer grids (five) moved the static energies by 0.6% at most. Another 3 Å on the least vacuum and the mesh's least repeat (eleven) moved them by up to 0.3%, or 2% in SbI3. A larger cell for the vibrations moved six crystals' entropies by up to 1.6%, and their lowest optical modes by up to 7%, but in 39 whose first cell had forces of over 0.04 eV/Å it moved the entropy by up to 6%, and in 17 of those a low mode by 10 to 58%. ", "For a random 30 early molecules of over 35 atoms, a longer search of the gas's shapes, from another seed, gained at most 0.6 kJ/mol (0.3% of the static energy). "], "spin": {"net_unpaired_electrons": "0", "about": "No other spin of the crystal's own molecule was calculated."}, "sublimation": [{"change": "Al(C8H11N2)2(Me), crystal → Al(C8H11N2)2(Me), gas", "static_energy_kJ_per_mol": {"rev-vdW-DF2": 135.7, "r²SCAN-D4": 127.2, "r²SCAN+rVV10": 141.0, "PBE0-D4": 123.6, "range": "17.4 kJ/mol, 13% of their mean size"}, "enthalpy_at_298_K_kJ_per_mol_guessed_as_2RT_less": {"rev-vdW-DF2": 130.8, "r²SCAN-D4": 122.2, "r²SCAN+rVV10": 136.0, "PBE0-D4": 118.7, "range": "17.3 kJ/mol, 14% of their mean size"}}], "parts_of_the_first_static_energy_kJ_per_mol": {"parting_the_rigid_molecules_in_rev-vdW-DF2": 140.9, "their_relaxing_in_the_gas_in_rev-vdW-DF2": -5.2, "the_D4_term_of_r²SCAN-D4": 79.2, "the_D4_term_of_PBE0-D4": 127.3}, "in_rev-vdW-DF2": {"mean_bonds_Å": {"measured": {"Al–N": 2.001, "Al–C": 1.97}, "relaxed_crystal": {"Al–N": 2.007, "Al–C": 1.992}, "gas": {"Al–N": 2.014, "Al–C": 1.988}}, "crystal": {"density_g_per_cm3": 1.199, "short_contacts_between_molecules_Å": {"C···H": 2.65, "H···H": 2.08, "C···C": 3.51, "Al···C": 4.1}, "space_group": "P2_1/c", "hall_symbol": "-P 2ybc", "cell_Å_and_degrees": [22.945, 9.255, 16.636, 90.0, 101.425, 90.0], "fractional_sites": "Al 0.8681 0.2028 0.1471; Al 0.6307 0.5404 0.3178; N 0.8450 0.3958 0.1078; N 0.8864 0.1774 0.2653; N 0.9525 0.2888 0.1506; N 0.7841 0.1451 0.1660; N 0.6035 0.5572 0.2008; N 0.6524 0.3510 0.3626; N 0.7125 0.5765 0.2855; N 0.5483 0.4766 0.3378; C 0.8095 0.6158 0.0617; C 0.9163 0.1580 0.4033; C 0.8721 0.6241 0.0772; C 0.8578 0.1038 0.3831; C 0.7949 0.4746 0.0812; C 0.9320 0.2020 0.3297; C 0.8927 0.4871 0.1054; C 0.8405 0.1181 0.2977; C 0.9501 0.4241 0.1282; C 0.7858 0.1004 0.2408; C 0.0276 0.1667 0.0874; C 0.0597 0.2992 0.2218; C 0.6799 0.2308 0.1306; C 0.7063 0.9814 0.0883; C 0.0100 0.2120 0.1682; C 0.7281 0.1369 0.1047; C 0.8746 0.0460 0.0671; C 0.5622 0.5963 0.0671; C 0.6850 0.1283 0.4080; C 0.6227 0.6351 0.0784; C 0.6249 0.1388 0.4151; C 0.5524 0.5491 0.1435; C 0.7001 0.2603 0.3761; C 0.6470 0.6093 0.1611; C 0.6060 0.2767 0.3864; C 0.7054 0.6193 0.2097; C 0.5504 0.3504 0.3732; C 0.7929 0.7425 0.3520; C 0.8168 0.4920 0.3067; C 0.4818 0.6268 0.4045; C 0.4392 0.4755 0.2803; C 0.7717 0.5857 0.3396; C 0.4931 0.5625 0.3239; C 0.6387 0.7235 0.3819; H 0.7782 0.7010 0.0378; H 0.9440 0.1662 0.4643; H 0.8991 0.7174 0.0687; H 0.8313 0.0610 0.4251; H 0.7509 0.4277 0.0764; H 0.9734 0.2504 0.3206; H 0.9901 0.4877 0.1250; H 0.7468 0.0547 0.2609; H 0.9912 0.1088 0.0473; H 0.0668 0.0958 0.0996; H 0.0390 0.2633 0.0547; H 0.0454 0.3454 0.2758; H 0.0751 0.3885 0.1873; H 0.0981 0.2286 0.2441; H 0.6963 0.3401 0.1484; H 0.6647 0.1829 0.1836; H 0.6416 0.2406 0.0794; H 0.7409 0.9135 0.0700; H 0.6666 0.9794 0.0386; H 0.6939 0.9330 0.1432; H 0.0019 0.1130 0.2017; H 0.7383 0.1810 0.0474; H 0.8794 0.0936 0.0078; H 0.8360 0.9725 0.0549; H 0.9144 0.9783 0.0881; H 0.5291 0.6016 0.0105; H 0.7144 0.0363 0.4245; H 0.6463 0.6747 0.0323; H 0.5984 0.0570 0.4382; H 0.5112 0.5111 0.1594; H 0.7428 0.2931 0.3630; H 0.7422 0.6605 0.1828; H 0.5117 0.3009 0.3921; H 0.7599 0.8099 0.3743; H 0.8007 0.7887 0.2940; H 0.8350 0.7485 0.3971; H 0.7983 0.3850 0.2878; H 0.8571 0.4758 0.3541; H 0.8297 0.5425 0.2528; H 0.4647 0.5431 0.4411; H 0.4486 0.7140 0.3918; H 0.5229 0.6715 0.4415; H 0.4482 0.4208 0.2252; H 0.4009 0.5478 0.2605; H 0.4262 0.3925 0.3210; H 0.7661 0.5419 0.3995; H 0.5008 0.6526 0.2837; H 0.5994 0.7557 0.4063; H 0.6490 0.8131 0.3431; H 0.6767 0.7163 0.4343"}, "gas": {"Al(C8H11N2)2(Me)": {"search": "The learned potential OrbMol-v2 relaxed 24 shaken starts, with any groups turned, and no other isomer tried. DFT relaxed the shape that it has in the crystal's start, and the potential's lowest. They ended within 0.3 kJ/mol.", "ligand_atoms_at_bonding_distance": "Al has 1 C and 4 N", "dipole_D": 0.25, "structure_Å": "Al -0.510 0.167 0.099; N 0.145 -1.519 0.778; N 0.761 1.182 -0.952; N 0.328 0.855 1.891; N -0.952 -0.616 -1.789; C 0.819 -3.590 1.415; C 2.332 2.444 -1.997; C 1.162 -2.702 2.450; C 1.669 1.698 -2.987; C 0.202 -2.826 0.415; C 1.748 2.098 -0.771; C 0.737 -1.433 2.031; C 0.709 0.927 -2.315; C 0.798 -0.135 2.599; C -0.248 -0.036 -2.722; C -0.856 2.342 3.479; C 1.614 2.661 3.059; C -1.527 -2.703 -3.042; C -3.198 -0.826 -2.821; C 0.278 2.216 2.454; C -2.027 -1.557 -2.154; C -2.345 0.782 0.554; H 0.994 -4.662 1.384; H 3.142 3.154 -2.142; H 1.660 -2.937 3.387; H 1.858 1.701 -4.058; H -0.197 -3.162 -0.538; H 1.999 2.465 0.220; H 1.219 0.002 3.604; H -0.380 -0.261 -3.790; H -1.820 2.051 3.041; H -0.934 3.380 3.838; H -0.659 1.693 4.348; H 1.840 2.112 3.986; H 1.571 3.731 3.315; H 2.449 2.505 2.360; H -0.644 -3.196 -2.611; H -1.256 -2.340 -4.046; H -2.320 -3.456 -3.166; H -3.557 0.004 -2.197; H -4.035 -1.520 -2.994; H -2.890 -0.414 -3.796; H 0.044 2.879 1.602; H -2.383 -1.982 -1.199; H -2.636 0.413 1.553; H -3.130 0.458 -0.147; H -2.399 1.885 0.599"}}}, "run_times": ["r²SCAN single point on a molecule, to choose its spin, in VASP (47 atoms): 61 s on 16 vCPUs (AMD EPYC).", "rev-vdW-DF2 relaxation of a crystal and its cell in VASP (376 atoms): 7,527 s on 32 vCPUs (AMD EPYC).", "single points on a crystal, up to r²SCAN+rVV10, in VASP (376 atoms): 1,846 s on 32 vCPUs (AMD EPYC).", "single points on a crystal, up to PBE0, in VASP (376 atoms): 7,724 s on 32 vCPUs (AMD EPYC).", "rev-vdW-DF2 single point on a molecule in its crystal's shape, in VASP, 2 runs (47 atoms): 196 to 210 s each on 16 vCPUs (AMD EPYC).", "a search of a molecule's shapes, with the learned potential OrbMol-v2 (47 atoms): 103 s on 8 vCPUs (AMD EPYC).", "rev-vdW-DF2 relaxation of a molecule in VASP, 2 runs (47 atoms): 657 to 1,385 s each on 16 vCPUs (AMD EPYC).", "single points on a molecule, up to r²SCAN+rVV10, in VASP (47 atoms): 465 s on 16 vCPUs (AMD EPYC).", "single points on a molecule, up to PBE0, in VASP (47 atoms): 306 s on 16 vCPUs (AMD EPYC)."]}